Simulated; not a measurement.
{"formula": "AlI3", "space_group": "P2_1/c", "property": "relaxed structure and ground state", "method": {"name": "revPBE", "program": "dft", "in_general": "The crystal is relaxed with density functional theory in a plane-wave PAW code, using revPBE, a GGA functional, with spin. DFT starts from a learned potential's guess (PET-MAD or PET-OMat) where that lies near the starting structure, and from the starting structure too where the guess goes far. A few collinear magnetic orders are tried wherever a moment survives, and the relaxation keeps the starting symmetry unless such an order lowers it. All this is at 0 K, for perfectly ordered crystals, without zero-point energy, spin–orbit coupling, a Hubbard U or long-range dispersion forces.", "caveats": ["Spin–orbit coupling, which is left out, may narrow this gap. In our tests on 207 iodides, pooled over methods from PBE and r²SCAN to hybrids and G₀W₀, it took 0.2 eV off the gap in the median, and up to 0.5."]}, "caution": "Some of these results are doubtful; see the notes after them.", "structure": {"cell": {"a": 11.375, "b": 8.777, "c": 14.988, "beta": 110.73}, "sites": [["Al", "4e", 0.1703, 0.0254, 0.0477], ["I", "4e", 0.0181, 0.6579, 0.4102], ["I", "4e", 0.2722, 0.2828, 0.4748], ["I", "4e", 0.3037, 0.6314, 0.6858]], "relaxed_in": "revPBE", "starting_structure": "a measured one from the Crystallography Open Database", "before_relaxation": {"space_group": "P2_1/c", "cell": {"a": 9.591, "b": 6.069, "c": 11.902, "beta": 108.05}, "sites": [["Al", "4e", 0.1947, 0.0019, 0.0485], ["I", "4e", 0.0008, 0.7312, 0.3833], ["I", "4e", 0.3274, 0.2495, 0.4538], ["I", "4e", 0.3295, 0.7448, 0.7094]]}}, "values": {"volume_Å3_per_atom": 87.46, "density_g_per_cm3": 1.94, "formation_energy_eV_per_atom": -0.732, "band_gap_eV": 3.35, "least_direct_gap_eV": 3.35, "magnetic_order": "none"}, "measured": ["Measured at an unlisted temperature: a = 9.591 Å, b = 6.069 Å, c = 11.902 Å and β = 108.05° (Zeitschrift für Kristallographie 219, 88, 2004; COD 8104000). The relaxed volume is 112.5% larger. In the measured cell, the relaxed fractional coordinates put the farthest atom 0.76 Å from its measured place."], "notes_on_the_results": {"notes": ["Relaxed AlI₃: space group P2_1/c, 16 atoms in the primitive cell, 87.46 Å³ per atom, 1.94 g/cm³", "Neighbours: Al has 4 I (2 at 2.50 and 2 at 2.70 Å) [AlI₄ tetrahedron, angles 95 to 119°]. I1 has 2 Al at 2.70 Å (85° apart). I2 has 1 Al at 2.50 Å. I3 has 1 Al at 2.50 Å. The shortest Al–Al distance is 3.65 Å.", "The strongest bonds, judged by their lengths, form separate Al₂I₆ groups, and the shortest contact between those is I–I at 5.65 Å.", "DFT ends in this structure from a learned potential's guess, which lay near the starting structure.", "Formation energy: −0.732 eV per atom, from fcc Al (space group Fm-3m) and solid I₂ (space group Cmce).", "Magnetism: no moments survive from a start with parallel spins.", "Band gap (revPBE): 3.35 eV, direct, at a point near k = (0, 0.33, 0). The valence bands are as high at Γ, to within 0.01 eV. Spin–orbit coupling, which is left out, may narrow this gap. In our tests on 207 iodides, pooled over methods from PBE and r²SCAN to hybrids and G₀W₀, it took 0.2 eV off the gap in the median, and up to 0.5. Here k is in the reciprocal axes of the conventional cell."], "on_the_method": {"caveats": ["Its layers, chains or molecules are all but unbound in this functional, so its volume probably depends on where the relaxation stopped."]}}, "run_times": {"this_calculation": ["revPBE single point (16 atoms, 18 k-points, spin-polarised): 17 s on 4 vCPUs (AMD EPYC).", "revPBE relaxation, 2 runs (16 atoms): 12 s (8 k-points, 2 steps) and 2.4 min (18 k-points, 21 steps) on 4 vCPUs (AMD EPYC).", "revPBE relaxation (16 atoms, 36 k-points, 2 steps): 17 s on 16 vCPUs (Intel Xeon).", "revPBE single point with band energies, 2 runs (16 atoms, 8 k-points): 11 s (bands at 26 k-points) and 17 s (bands at 42 k-points) on 16 vCPUs (AMD EPYC).", "revPBE single point with band energies (16 atoms, 8 k-points, bands at 9 k-points): 13 s on 4 vCPUs (AMD EPYC).", "Together these used 25 vCPU-minutes."]}}